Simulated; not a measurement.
{"formula": "Ag2HgGeTe2Se2", "space_group": "Fmm2", "property": "Seebeck coefficient against doping and temperature", "of": {"carriers": "electrons"}, "method": {"name": "Boltzmann equation at a constant relaxation time, on HSE06's bands with spin–orbit coupling, as our own script fitted them to its levels and r²SCAN's", "program": "The DFT code and BoltzTraP2 26.3.1", "known_error": "In our tests on five undoped semimetals at 300 K, it had the wrong sign in two, and missed the measured coefficients by 8 to 79 μV/K, while it gave another, Fe₂VAl, a false gap of about 1 eV. In later tests with the DFT code on ScAs and WSi₂, whose bands overlap by over 1 eV, it had the right signs, and missed their small coefficients by up to 7 μV/K. In our tests on 16 doped crystals with gaps under 1 eV in r²SCAN, it missed 66 measured coefficients by 20 μV/K in the median, and nine in ten by under 70."}, "notes": ["BoltzTraP2 interpolated the bands from 299 k-points that symmetry leaves distinct, and misses further points near the edges by about 3 meV.", "The undoped values hang on the gap, and the coefficient above all on the assumption that electrons and holes have the same relaxation time. At 300 K they hold only for a perfect crystal, since a real one's defects can outnumber so few carriers.", "Each mass is that of one parabolic band with as many electrons and the same conductivity or Seebeck coefficient. Those are of the electrons alone, and count the undoped crystal's own among them.", "The values without an axis are for grains of all orientations side by side.", "While one sign of carrier conducts, the coefficient depends on how the relaxation time changes with energy, and not on its length. The second set of values has scattering in proportion to the density of states, which in doped crystals missed measurements by more, nearly always falling short, and sometimes had the wrong sign.", "Doping only moves the Fermi level in the static crystal's bands, which is crude at 10²¹ per cm³. Phonon drag and polarons are left out, and whether the crystal can be so doped or so heated isn't calculated.", "The remaining notes are on the crystal's structure and ground state.", "r²SCAN+rVV10 puts Cu's and Ag's filled d levels too high, so such a compound's gap is typically 0.6 to 1.1 eV too narrow, and can close."], "caution": "Some of these results are doubtful; see the notes after them.", "values": {"net_doping_per_cm3": [1e+18, 1e+19, 1e+20, 1e+21], "seebeck_coefficient_microvolt_per_K": {"300 K": [-148, -57, -39, null], "600 K": [-174, -127, -78, null], "900 K": [-121, -169, -115, null]}, "seebeck_coefficient_with_scattering_by_density_of_states_microvolt_per_K": {"300 K": [-102, 8, -8, null], "600 K": [-139, -16, -4, null], "900 K": [-104, -52, 0, null]}, "seebeck_coefficient_by_axis_microvolt_per_K": {"a": {"300 K": [-145, -53, -43, null], "600 K": [-130, -125, -85, null], "900 K": [-35, -150, -122, null]}, "b": {"300 K": [-145, -59, -35, null], "600 K": [-206, -126, -74, null], "900 K": [-199, -182, -112, null]}, "c": {"300 K": [-155, -60, -37, null], "600 K": [-195, -129, -74, null], "900 K": [-161, -176, -109, null]}}, "conductivity_over_relaxation_time_1e18_per_ohm_m_s": {"300 K": [0.39, 2.4, 13, null], "600 K": [0.46, 2.2, 12, null], "900 K": [1.2, 2.1, 12, null]}, "conductivity_over_relaxation_time_by_axis_1e18_per_ohm_m_s": {"a": {"300 K": [0.43, 2.5, 14, null], "600 K": [0.53, 2.3, 14, null], "900 K": [1.5, 2.3, 13, null]}, "b": {"300 K": [0.42, 2.5, 13, null], "600 K": [0.47, 2.3, 12, null], "900 K": [1.1, 2.2, 12, null]}, "c": {"300 K": [0.31, 2.1, 11, null], "600 K": [0.38, 1.9, 11, null], "900 K": [0.96, 1.8, 10, null]}}, "undoped_seebeck_coefficient_microvolt_per_K": {"300 K": -213, "600 K": -130, "900 K": -105}, "undoped_seebeck_coefficient_with_scattering_by_density_of_states_microvolt_per_K": {"300 K": -360, "600 K": -176, "900 K": -111}, "undoped_seebeck_coefficient_by_axis_microvolt_per_K": {"a": {"300 K": -105, "600 K": -39, "900 K": -9}, "b": {"300 K": -330, "600 K": -218, "900 K": -198}, "c": {"300 K": -260, "600 K": -170, "900 K": -152}}, "undoped_conductivity_over_relaxation_time_1e18_per_ohm_m_s": {"300 K": 0.018, "600 K": 0.32, "900 K": 1.1}, "undoped_conductivity_over_relaxation_time_by_axis_1e18_per_ohm_m_s": {"a": {"300 K": 0.024, "600 K": 0.4, "900 K": 1.4}, "b": {"300 K": 0.017, "600 K": 0.3, "900 K": 1.0}, "c": {"300 K": 0.013, "600 K": 0.25, "900 K": 0.9}}, "undoped_carriers_of_each_sign_per_cm3": {"300 K": 3.4e+16, "600 K": 8.6e+17, "900 K": 4.4e+18}, "fermi_level_above_the_conduction_band_bottom_eV": {"300 K": [0.03, 0.19, 0.43, null], "600 K": [0.0, 0.16, 0.41, null], "900 K": [0.03, 0.11, 0.38, null]}, "conductivity_mass_in_electron_masses": {"300 K": [0.073, 0.12, 0.22, null], "600 K": [0.095, 0.13, 0.23, null], "900 K": [0.14, 0.16, 0.24, null]}, "seebeck_mass_in_electron_masses": {"300 K": [0.06, 0.09, 0.28, null], "600 K": [0.075, 0.11, 0.29, null], "900 K": [0.12, 0.15, 0.31, null]}, "highest_power_factor_over_relaxation_time_1e10_W_per_m_K2_s": {"300 K": 2.0, "600 K": 8.3, "900 K": 18}, "doping_at_that_power_factor_per_cm3": {"300 K": 2e+20, "600 K": 2e+20, "900 K": 2e+20}, "seebeck_coefficient_at_that_power_factor_microvolt_per_K": {"300 K": -33, "600 K": -67, "900 K": -94}, "with_a_coefficient_of_at_least_100_microvolt_per_K": {"highest_power_factor_over_relaxation_time_1e10_W_per_m_K2_s": {"300 K": 0.85, "600 K": 6.1, "900 K": 17}, "doping_at_that_power_factor_per_cm3": {"300 K": 1e+18, "600 K": 4e+19, "900 K": 2e+20}, "seebeck_coefficient_at_that_power_factor_microvolt_per_K": {"300 K": -150, "600 K": -100, "900 K": -101}}, "gap_of_these_bands_eV": 0.2}, "structure": {"cell": {"a": 8.563, "b": 8.821, "c": 12.223}, "sites": [["Ag", "8b", 0.25, 0.25, 0], ["Hg", "4a", 0, 0, 0.2383], ["Ge", "4a", 0, 0, 0.7266], ["Te", "8c", 0, 0.2303, 0.8589], ["Se", "8d", 0.228, 0, 0.6128]], "relaxed_in": "r²SCAN+rVV10", "starting_structure": "a calculated one from the Open Quantum Materials Database"}, "ground_state": {"method": "r²SCAN+rVV10", "program": "dft", "energy_above_hull_meV_per_atom": 43, "magnetic_order": "none"}, "notes_on_the_results": {"notes": ["The bands are r²SCAN's, corrected by a fit to HSE06's own levels at 61 k-points. Near the edges the fit misses a point that is left out of it by about 22 meV, on average.", "The bands have a gap of 0.20 eV, against next to no gap or overlap in r²SCAN with spin–orbit coupling. HSE06 was made self-consistent on a thin k-mesh, which can widen a narrow gap by about 0.05 eV.", "Within 0.3 eV of their bottom, the conduction bands have minima at a point near k = (0.03, 0, 0.03) (one valley, in one spin–orbit branch) and at the zone-boundary point k = (1, 0, 0) (one valley, 0.24 eV higher). Here k is in the reciprocal axes of the conventional cell. Near the valence band's top the fit misses one of HSE06's own levels by 47 meV. Near the conduction band's bottom the fit misses one of HSE06's own levels by 27 meV, so a valley there may be only the fit's, and the electrons' masses and coefficients may be well off. Valleys with a barrier of under 15 meV between them count as one. Where the coupling parts the spins, a valley that is named for a point may lie beside it.", "If the real crystal has a gap, even HSE06 may leave it too narrow or closed, since the structure was relaxed without one, which can move the bonds that set it.", "The undoped crystal's own electrons and holes change the coefficient by 10 μV/K or more up to 10¹⁸ per cm³ at 600 K and up to 10¹⁹ at 900 K, and the second set's often at heavier doping and lower temperature too. Those values hang on the gap, and on giving electrons and holes the same relaxation time.", "A null Seebeck coefficient at one doping is where the Fermi level would lie over 0.5 eV beyond the gap, which wasn't calculated.", "The highest power factor is sought among the dopings of 10¹⁷ to 10²¹ per cm³ that give the coefficient the carriers' own sign, and leave the Fermi level within 0.5 eV of the gap. At 300, 600 and 900 K it is still rising at one of those limits. At 300, 600 and 900 K its coefficient is under 100 μV/K in size, so the carriers' own conduction of heat would leave a poor thermoelectric."]}, "run_times": {"this_property": ["r²SCAN single point, 2 runs (8 atoms): 12 s (45 k-points) and 46 s (400 k-points) on 4 vCPUs (AMD EPYC).", "r²SCAN single point with band energies, 2 runs (8 atoms, 200 k-points): 24 s (bands at 194 k-points) and 44 s (bands at 551 k-points) on 16 vCPUs (AMD EPYC).", "r²SCAN single point with band energies, 2 runs (8 atoms, 200 k-points): 25 s (bands at 8 k-points) and 28 s (bands at 11 k-points) on 4 vCPUs (AMD EPYC).", "r²SCAN+SOC single point with band energies, 8 runs (8 atoms, 245 k-points): from 30 s (bands at 7 k-points) to 76 s (bands at 104 k-points) on 16 vCPUs (AMD EPYC), summing to 7.0 min.", "Gaussian-process model of a hybrid's correction to the bands, 5 runs: 2 to 3 s each on 4 vCPUs (AMD EPYC), summing to 12 s.", "HSE06+SOC single point with band energies, 4 runs (8 atoms, 16 k-points, light settings): from 3.8 min (bands at 12 k-points) to 5.2 min (bands at 18 k-points) on 16 vCPUs (AMD EPYC), summing to 18 min.", "BoltzTraP2, band interpolation and Boltzmann transport (8 atoms, 10 bands, 299 irreducible k-points): 21 s on 4 vCPUs (AMD EPYC).", "BoltzTraP2, band interpolation and search for valleys (8 atoms, 10 bands, 299 irreducible k-points): 19 s on 4 vCPUs (AMD EPYC).", "Together these used 7.2 vCPU-hours."]}}